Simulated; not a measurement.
{"formula": "(C4H6O4)(CH4N2S)2", "space_group": "P-1", "property": "electric field gradients and quadrupole couplings", "method": {"name": "r²SCAN+rVV10", "program": "dft", "known_error": "In our tests on 74 crystals, 83 quadrupole couplings of various elements lay typically 10% from the measured ones, and within 25% four times in five, though small ones can be far off."}, "notes": ["The gradients are for atoms at rest. Vzz is the tensor's principal value of largest size. A coupling is the size of eQVzz/h, for the isotope's tabulated quadrupole moment Q (Stone, IAEA, INDC(NDS)-0833, 2021). A site's number counts its element's sites in the structure's order.", "Our tests had no ²H, and no ¹⁴N in a molecule. Where water or a CH₃, NH₃ or NH₄ group turns, a measured coupling is an average, and can be far smaller.", "The remaining notes are on the crystal's structure and ground state.", "In a crystal of molecules, the gap in r²SCAN+rVV10 was typically 35 to 45% narrower than by G₀W₀ in our tests."], "caution": "Some of these results are doubtful; see the notes after them.", "values": {"sites": {"C1": {"Vzz_1e21_V_per_m2": 5.49, "asymmetry": 0.03}, "C2": {"Vzz_1e21_V_per_m2": 3.08, "asymmetry": 0.27}, "C3": {"Vzz_1e21_V_per_m2": 3.21, "asymmetry": 0.81}, "H1": {"Vzz_1e21_V_per_m2": 2.65, "asymmetry": 0.09, "isotope": "2H", "quadrupole_coupling_size_MHz": 0.183, "highest_NQR_line_MHz": 0.141}, "H2": {"Vzz_1e21_V_per_m2": 3.37, "asymmetry": 0.17, "isotope": "2H", "quadrupole_coupling_size_MHz": 0.233, "highest_NQR_line_MHz": 0.185}, "H3": {"Vzz_1e21_V_per_m2": 2.75, "asymmetry": 0.09, "isotope": "2H", "quadrupole_coupling_size_MHz": 0.19, "highest_NQR_line_MHz": 0.147}, "H4": {"Vzz_1e21_V_per_m2": 2.75, "asymmetry": 0.1, "isotope": "2H", "quadrupole_coupling_size_MHz": 0.19, "highest_NQR_line_MHz": 0.147}, "H5": {"Vzz_1e21_V_per_m2": 3.22, "asymmetry": 0.19, "isotope": "2H", "quadrupole_coupling_size_MHz": 0.222, "highest_NQR_line_MHz": 0.177}, "H6": {"Vzz_1e21_V_per_m2": 3.17, "asymmetry": 0.19, "isotope": "2H", "quadrupole_coupling_size_MHz": 0.219, "highest_NQR_line_MHz": 0.175}, "H7": {"Vzz_1e21_V_per_m2": 3.51, "asymmetry": 0.18, "isotope": "2H", "quadrupole_coupling_size_MHz": 0.243, "highest_NQR_line_MHz": 0.193}, "O1": {"Vzz_1e21_V_per_m2": 15.2, "asymmetry": 0.32, "isotope": "17O", "quadrupole_coupling_size_MHz": 9.4, "highest_NQR_line_MHz": 2.77}, "O2": {"Vzz_1e21_V_per_m2": -14.3, "asymmetry": 0.09, "isotope": "17O", "quadrupole_coupling_size_MHz": 8.85, "highest_NQR_line_MHz": 2.65}, "N1": {"Vzz_1e21_V_per_m2": -7.07, "asymmetry": 0.39, "Vzz_axis": "at 89° to the line to its nearest atom, an H", "isotope": "14N", "quadrupole_coupling_size_MHz": 3.49, "highest_NQR_line_MHz": 2.96}, "N2": {"Vzz_1e21_V_per_m2": -7.36, "asymmetry": 0.35, "Vzz_axis": "at 89° to the line to its nearest atom, an H", "isotope": "14N", "quadrupole_coupling_size_MHz": 3.64, "highest_NQR_line_MHz": 3.05}, "S": {"Vzz_1e21_V_per_m2": 21.6, "asymmetry": 0.37, "isotope": "33S", "quadrupole_coupling_size_MHz": 36.3, "highest_NQR_line_MHz": 18.6}}}, "structure": {"cell": {"a": 5.942, "b": 7.294, "c": 8.393, "alpha": 99.75, "beta": 109.25, "gamma": 113.06}, "sites": [["C", "2i", 0.0252, 0.0967, 0.2968], ["C", "2i", 0.0689, 0.4108, 0.7729], ["C", "2i", 0.4175, 0.007, 0.9115], ["H", "2i", 0.0712, 0.2365, 0.3998], ["H", "2i", 0.0673, 0.7284, 0.0635], ["H", "2i", 0.0686, 0.0458, 0.6732], ["H", "2i", 0.2069, 0.1129, 0.2827], ["H", "2i", 0.2118, 0.613, 0.4613], ["H", "2i", 0.2866, 0.4024, 1.0156], ["H", "2i", 0.3434, 0.7256, 0.3219], ["O", "2i", 0.1574, 0.9176, 0.8749], ["O", "2i", 0.4816, 0.9082, 0.1777], ["N", "2i", 0.0988, 0.3592, 0.9199], ["N", "2i", 0.1824, 0.6495, 0.347], ["S", "2i", 0.3448, 0.548, 0.7364]], "relaxed_in": "r²SCAN+rVV10", "starting_structure": "a measured one from the Crystallography Open Database"}, "ground_state": {"method": "r²SCAN+rVV10", "program": "dft", "energy_above_hull_meV_per_atom": 149, "magnetic_order": "none"}, "notes_on_the_results": {"notes": ["By Löwdin's projections, N1's p orbital along the axis of Vzz holds 1.63 electrons, and the two across it 1.29 each on average; N2's p orbital along the axis of Vzz holds 1.65 electrons, and the two across it 1.29 each on average. These counts move charge from anions to cations, so they compare only between sites with like neighbours, and to about 0.03 electron. In our tests such counts followed large changes of a gradient, but not always those of about 10%.", "Where the asymmetry is near 1, Vzz's sign and axis say little."]}, "run_times": {"this_property": ["r²SCAN+rVV10 single point with electric field gradients (30 atoms, 168 k-points): 15 s on 16 vCPUs (AMD EPYC).", "r²SCAN+rVV10 single point (30 atoms, 168 k-points): 19 s on 16 vCPUs (AMD EPYC).", "Together these used 9.1 vCPU-minutes."]}}